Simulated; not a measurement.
{"formula": "Pd8Zn2Si", "space_group": "Immm", "property": "relaxed structure and formation energy", "method": {"name": "r²SCAN", "program": "dft", "known_error": "On alloys and other crystals with few anions or none in our tests, it missed measured formation enthalpies by 0.05 eV per atom and volumes by 1.5% on average. Its competing phases and elements may have used any of our builds. Put on one zero, their energies agreed within 0.13 meV per atom in nine of ten, but about one magnetic run in fifty ended in another state."}, "notes": ["A learned potential took the relaxation's first steps, and DFT finished it. No distortion of lower symmetry was looked for, except any that an order of spins or orbitals brings, so the crystal may be unstable against one.", "The hull is built from a list of measured and predicted phases of these elements, in the same method. Most of those were relaxed by a learned potential and then loosely by DFT, which in a few left the potential's cell as it was.", "In our tests the cohesive energies of 22 transition metals missed by 0.4 eV per atom on average, and a compound carries its elements' errors in proportion.", "The states at the Fermi level are averaged over about 0.1 eV.", "A label such as Pd1 counts that element's sites, in the structure's order.", "The formation energy is relative to fcc Pd (ferromagnetic in r²SCAN, unlike the real metal; the moments lower that metal by about 10 meV per Pd atom), hcp Zn and diamond Si.", "Our list of phases has no other structure of this formula, so none was compared."], "structure": {"cell": {"a": 4.379, "b": 5.686, "c": 13.057}, "sites": [["Pd", "4g", 0, 0.2551, 0], ["Pd", "4i", 0, 0, 0.1808], ["Pd", "8l", 0, 0.2397, 0.3613], ["Zn", "4j", 0.5, 0, 0.3143], ["Si", "2b", 0, 0.5, 0.5]], "relaxed_in": "r²SCAN", "before_relaxation": {"source": "a calculated one from the Alexandria database", "space_group": "Immm", "cell": {"a": 4.43, "b": 5.73, "c": 13.2}, "sites": [["Pd", "4g", 0, 0.2547, 0], ["Pd", "4i", 0, 0, 0.1809], ["Pd", "8l", 0, 0.2394, 0.3619], ["Zn", "4j", 0.5, 0, 0.3139], ["Si", "2b", 0, 0.5, 0.5]]}}, "values": {"formation_energy_eV_per_atom": -0.422, "energy_above_hull_meV_per_atom": 64, "cohesive_energy_eV_per_atom": 4.1, "band_gap_eV": 0.0, "states_at_fermi_level_per_eV_per_atom": 0.31, "unenhanced_sommerfeld_coefficient_mJ_per_K2_per_mol_of_atoms": 0.72, "density_g_per_cm3": 10.32, "volume_Å3_per_atom": 14.78, "magnetic_order": "none", "dimensions_of_bonding": 3, "is_polar": false, "nearest_neighbours_Å": {"Pd–Si": 2.34, "Pd–Zn": 2.65, "Pd–Pd": 2.7}, "neighbours": {"Pd1": "2 Si at 2.63 Å, 8 Pd at 2.77 to 2.90 Å and 2 Zn at 2.80 Å", "Pd2": "8 Pd (4 at 2.70, 2 at 2.72 and 2 at 2.77 Å) and 4 Zn (2 at 2.80 and 2 at 2.84 Å)", "Pd3": "1 Si at 2.34 Å, 3 Zn (2 at 2.65 and 1 at 2.73 Å) and 7 Pd at 2.70 to 2.96 Å", "Zn": "12 Pd at 2.65 to 2.84 Å [anticuboctahedron]", "Si": "8 Pd (4 at 2.34 and 4 at 2.63 Å) [cube]"}, "shortest_distances_of_other_pairs_Å": {"Zn–Zn": 3.96}, "lowest_mixture_of_other_formulas": [{"formula": "Pd2Zn", "space_group": "Pnma", "share_of_atoms": 0.545, "formation_energy_eV_per_atom": -0.48, "structure_is_from": "the Materials Project"}, {"formula": "Pd9Si2", "space_group": "Pnma", "share_of_atoms": 0.333, "formation_energy_eV_per_atom": -0.451, "structure_is_from": "the Materials Project"}, {"formula": "Pd3Si", "space_group": "Pnma", "share_of_atoms": 0.121, "formation_energy_eV_per_atom": -0.608, "structure_is_from": "the Materials Project"}], "energy_above_that_mixture_meV_per_atom": 64}, "notes_on_the_results": {"notes": ["No lower state came from starting with parallel spins."]}, "run_times": {"relaxation_and_ground_state": ["The learned potential PET-MAD, first guess at the structure, which DFT may not use (11 atoms): 11 s on 4 vCPUs (AMD EPYC).", "r²SCAN single point, 5 runs (11 atoms): from 13 s (200 k-points, light settings) to 33 s (540 k-points) on 4 vCPUs (Intel Xeon), summing to 1.9 min.", "r²SCAN relaxation (11 atoms, 240 k-points, 6 steps): 14 s on 16 vCPUs (Intel Xeon).", "r²SCAN single point with band energies (11 atoms, 320 k-points, bands at 233 k-points): 33 s on 16 vCPUs (Intel Xeon).", "Together these used 21 vCPU-minutes."]}}